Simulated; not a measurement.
{"material": "amorphous Si₂N₂O", "defect": "H in place of N", "method": "These results are calculated by density functional theory, in the hybrid HSE06 unless a key names another functional. The film is modelled by 6 periodic cells, with no surface, which were chosen from 32 for a low energy, a wide gap and few dangling bonds. First the learned potential PET-MAD-S 1.6 quenched 1 from the melt at about 60 K/ps, with springs to keep hot anions from pairing; learned NEP potentials quenched 5 from the melt at about 4 K/ps and a chosen density, with springs against gas molecules, and the learned PET-MAD-S 1.6 annealed those. r²SCAN then aged each by keeping whichever of over 100 local disturbances lowered it, and r²SCAN+rVV10 relaxed it to zero stress. Plain r²SCAN then relaxed its atoms once more. Each site is a random N atom of a cell. The film only relaxes about the defect, and isn't melted or annealed with it, so an impurity that was there during growth may be bonded otherwise. Our plane-wave PAW DFT code relaxed each charge at fixed volume and spin, first in r²SCAN (500 eV) from distorted starts and from the neighbouring charges' structures, and then in HSE06 (450 eV) from the best of those, at the k-point (¼, ¼, ¼), with Γ too for the band edges. Spin–orbit coupling and zero-point motion are left out. Charged cells have Kumagai and Oba's correction, and vertical levels that of Gake et al., both in our own code, with the film's dielectric constants from perturbation theory in r²SCAN, at Γ in one to three of its cells.", "known_error": "In our tests, mostly on vacancies, H and main-group guests in oxides and nitrides, a site's thermodynamic level in HSE06 moved by 0.05 eV in VASP at the same structures (root mean square), by 0.2 in a cell four times as large, and by 0.2 with 60% more starts, which moved a mean of six sites by 0.1. Most hardly moved, and a few by 1 eV or more. Those starts moved HSE06's vertical levels by 0.4 eV, and formation energies in both HSE06 and r²SCAN by 0.2, apart from two sites in Si₃N₄. Where we compared them, HSE06's gaps of such cells lay from about 1.5 eV under measured ones (SiO₂ and AlN) to about 1 over (Nb₂O₅), so whether a level near an edge is in a real film's gap isn't settled.", "check_against_measurements": "We found no measured level of an identified defect in an amorphous nitride. In HSE06, eleven vertical levels in amorphous oxides were 0.9 eV from measured absorption, photoemission and detrapping energies (root mean square), which misses our bar of 0.6, though an absorption also has the attraction that these leave out. The error in a change was 1.2 eV, against 2.1 for predicting none. HSE06's thermodynamic levels in two silicate glasses failed against redox potentials in melts: under 80% of pairs were in order, and changes were worse than predicting none. A melt compensates each charge and these cells don't, and the errors follow the defect's charge, by about 1 eV for each unit.", "warnings": ["Some of these results are doubtful; see the notes after them."], "definitions": "A level is the Fermi level at which two relaxed charges are equal in energy, whatever barrier lies between them. A vertical level keeps the atoms of its first charge, and has no attraction between electron and hole. Each method's edges are its own highest filled and lowest empty levels of the same cell with nothing added. They can be tail states, and they and the film's own traps can lie on the miscoordinated atoms that a fast quench leaves. U is the level at which a charge gains an electron less that at which it loses one. It is given only at sites where every carrier is on or beside the defect, so its mean needn't be the difference of the mean levels. A carrier counts as spread if under about half of it lies in a sphere of 15 atoms' volume. So small a cell can't hold a shallow, hydrogen-like state. A state with no unpaired electron is spin-restricted. Each method has its own state of each charge, which is the lowest that it found, except that one with a spread carrier has to be 0.7 eV lower to count, and one with a carrier trapped elsewhere 0.5 eV. Charges that weren't tried can be lower, as the film itself can trap further carriers. A bond is any contact within 0.45 Å of the covalent radii's sum that no third atom bridges at over 80°. Formation energies have the Fermi level at the method's own valence edge, and exchange atoms with H₂ molecules and N₂ molecules. They leave out what the glass itself gained, where undoing the defect shows a gain. An atom's spin or share is that in its Voronoi cell.", "charges_tried": ["+2", "+1", "0", "−1"], "site": "3 of 6", "place_angstrom": [1.88, 7.98, 1.6], "bonds_of_the_N_that_was_there_in_r2scan": "Si at 1.70, Si at 1.72, Si at 1.74 Å", "the_host_cells_atoms_by_number_of_bonds_in_r2scan": {"N": {"2": 1, "3": 42, "4": 1}, "O": {"2": 22}, "Si": {"4": 44}}, "structure_before_relaxing_made_from_the_r2scan_host": {"lattice_angstrom": [[10.882, 0.043, 0.028], [0.043, 10.531, -0.112], [0.028, -0.112, 10.928]], "positions_angstrom": {"N1": [3.54, 1.75, 7.59], "N2": [4.37, 1.35, 4.31], "N3": [6.91, 5.54, 5.62], "N4": [8.77, 7.48, 9.7], "N5": [7.25, 0.51, 3.97], "N6": [9.35, 7.92, 1.51], "N7": [2.83, 6.59, 3.69], "N8": [6.58, 8.0, 3.61], "N9": [4.87, 3.47, 5.88], "N10": [1.33, 0.74, 10.61], "N11": [2.66, 8.43, 6.0], "N12": [3.5, 10.51, 1.54], "N13": [9.22, 5.3, 0.28], "N14": [0.47, 10.29, 5.78], "N15": [8.69, 10.05, 10.65], "N16": [6.85, 6.48, 1.31], "N17": [10.92, 7.11, 3.71], "N18": [3.89, 5.09, 1.37], "N19": [2.04, 6.16, 10.32], "N20": [1.95, 9.88, 8.11], "N21": [6.34, 1.31, 6.62], "N22": [5.47, 5.63, 9.98], "N23": [10.77, 5.55, 8.6], "N24": [2.93, 4.0, 3.85], "N25": [4.69, 7.68, 1.34], "N26": [8.09, 1.67, 8.77], "N27": [4.8, 7.43, 5.56], "N28": [6.72, 2.89, 4.08], "N29": [7.58, 9.65, 8.17], "N30": [2.05, 2.85, 5.73], "N31": [10.25, -0.04, 8.55], "N32": [5.35, 5.42, 3.75], "N33": [8.02, 5.11, 8.52], "N34": [9.54, 5.86, 6.01], "N35": [0.86, 2.49, 1.92], "N36": [0.3, 8.65, 10.29], "N37": [3.69, 9.12, 3.49], "N38": [1.55, 3.73, 10.6], "N39": [7.3, 3.44, 10.73], "N40": [10.88, 4.27, 4.09], "N41": [4.73, 9.72, 7.41], "N42": [5.84, 3.13, 8.7], "N43": [8.96, 3.05, 2.29], "O44": [6.29, 0.71, 10.39], "O45": [0.34, 7.77, 7.07], "O46": [1.95, 0.72, 3.89], "O47": [6.03, 8.27, 9.91], "O48": [2.86, 8.91, 10.51], "O49": [10.34, 1.63, 4.09], "O50": [3.95, 7.26, 8.25], "O51": [1.28, 5.48, 6.0], "O52": [9.19, 1.22, 6.46], "O53": [0.64, 2.01, 7.7], "O54": [7.22, 1.41, 1.57], "O55": [8.78, 5.78, 3.1], "O56": [8.95, 8.87, 4.18], "O57": [8.04, 3.49, 6.53], "O58": [10.03, 2.57, 10.71], "O59": [1.28, 5.42, 1.89], "O60": [6.84, 9.31, 5.75], "O61": [6.55, 7.17, 7.9], "O62": [6.74, 9.43, 1.44], "O63": [3.84, 0.51, 9.84], "O64": [0.08, 9.72, 2.98], "O65": [2.2, 4.15, 8.12], "Si66": [9.97, 5.73, 4.25], "Si67": [1.35, 4.88, 9.32], "Si68": [1.69, 7.78, 10.83], "Si69": [1.44, 6.79, 2.74], "Si70": [4.1, 8.18, 6.9], "Si71": [7.39, 8.16, 8.93], "Si72": [6.05, 1.45, 4.75], "Si73": [6.26, 7.97, 1.94], "Si74": [8.14, 5.13, 6.73], "Si75": [8.88, 3.58, 0.58], "Si76": [2.27, 5.05, 0.65], "Si77": [10.57, 2.9, 3.01], "Si78": [2.83, 0.15, 0.1], "Si79": [5.19, 6.1, 0.76], "Si80": [2.08, 2.7, 7.38], "Si81": [3.43, 8.73, 1.81], "Si82": [6.05, 4.27, 4.82], "Si83": [6.04, 6.73, 4.68], "Si84": [7.97, 2.02, 7.12], "Si85": [0.76, 10.09, 9.39], "Si86": [3.78, 5.25, 3.12], "Si87": [1.28, 9.05, 6.69], "Si88": [0.08, 6.16, 6.92], "Si89": [3.43, 7.88, 4.6], "Si90": [3.47, 0.17, 8.29], "Si91": [5.33, 7.04, 9.05], "Si92": [7.73, 2.02, 2.98], "Si93": [10.62, 0.82, 7.11], "Si94": [6.78, 2.12, 9.77], "Si95": [1.5, 4.24, 4.89], "Si96": [6.36, 10.09, 7.05], "Si97": [6.67, 4.49, 9.46], "Si98": [7.17, 0.12, 0.64], "Si99": [3.39, 0.25, 3.37], "Si100": [0.43, 0.3, 4.22], "Si101": [3.54, 2.79, 4.89], "Si102": [10.03, 8.44, 3.06], "Si103": [8.55, 6.32, 1.54], "Si104": [0.7, 2.42, 0.31], "Si105": [5.05, 2.54, 7.3], "Si106": [9.27, 5.8, 9.52], "Si107": [8.68, 0.1, 9.11], "Si108": [9.56, 8.53, 10.86], "Si109": [7.42, 9.37, 4.25], "H110": [1.88, 7.98, 1.6]}}, "gap_in_hse06_ev": 4.23, "gap_in_r2scan_ev": 3.28, "levels": [{"charges": "+2/+1", "above_valence_edge_in_hse06_ev": 1.69, "below_conduction_edge_in_hse06_ev": 2.54, "above_valence_edge_in_r2scan_ev": 1.02, "notes_on_hse06": ["Here the spin changes on the atoms beside the H, and hardly on the H itself."]}, {"charges": "+1/0", "above_valence_edge_in_hse06_ev": 0.44, "below_conduction_edge_in_hse06_ev": 3.79, "above_valence_edge_in_r2scan_ev": -0.07, "notes_on_hse06": ["Here the spin changes on the atoms beside the H, and hardly on the H itself."]}, {"charges": "0/−1", "above_valence_edge_in_hse06_ev": 3.84, "below_conduction_edge_in_hse06_ev": 0.4, "above_valence_edge_in_r2scan_ev": 3.14, "notes_on_hse06": ["Here the spin changes on the atoms beside the H, and hardly on the H itself."]}, {"charges": "+2/0", "above_valence_edge_in_hse06_ev": 1.07, "below_conduction_edge_in_hse06_ev": 3.17, "above_valence_edge_in_r2scan_ev": 0.48}], "vertical_levels": [{"from_charge": "+2", "to_charge": "+1", "above_valence_edge_in_hse06_ev": 2.96, "below_conduction_edge_in_hse06_ev": 1.27}, {"from_charge": "+1", "to_charge": "+2", "above_valence_edge_in_hse06_ev": -0.46, "below_conduction_edge_in_hse06_ev": 4.69, "notes_on_hse06": ["Here it lies within the valence band."]}, {"from_charge": "+1", "to_charge": "0", "above_valence_edge_in_hse06_ev": 2.54, "below_conduction_edge_in_hse06_ev": 1.69}, {"from_charge": "−1", "to_charge": "0", "above_valence_edge_in_hse06_ev": 2.58, "below_conduction_edge_in_hse06_ev": 1.66}], "u_by_charge_in_hse06_ev": {"+1": -1.25, "0": 3.4}, "states_in_hse06": [{"charge": "+2", "unpaired_electrons": 0, "lowest_of_the_charges_tried_at_fermi_levels": "below 1.07 eV", "formation_energy_in_hse06_ev": 1.97, "formation_energy_in_r2scan_ev": 3.3, "correction_included_in_hse06_ev": 0.99, "bonds_of_the_added_H": "Si at 1.61, Si at 1.66 Å", "unpaired_electrons_tried_in_either_method": [0], "starts": {"HSE06": 1, "r²SCAN": 10}, "largest_force_ev_per_angstrom": 0.027, "relaxed_positions_of_atoms_that_moved_over_0.15_angstrom": {"N7": [2.83, 6.71, 3.49], "N12": [3.74, 10.79, 1.53], "N37": [3.65, 9.2, 3.34], "O48": [2.71, 8.85, 11.28], "O63": [3.82, 0.16, 9.88], "O64": [0.25, 9.57, 3.0], "Si68": [1.54, 7.69, 10.9], "Si69": [1.31, 6.61, 2.82], "Si78": [2.81, 0.3, 0.21], "Si81": [3.82, 9.02, 1.66], "H110": [1.2, 7.66, 1.54]}}, {"charge": "+1", "unpaired_electrons": 1, "carriers": "on or beside the defect", "formation_energy_in_hse06_ev": 3.66, "formation_energy_in_r2scan_ev": 4.32, "correction_included_in_hse06_ev": 0.23, "bonds_of_the_added_H": "Si at 1.50, Si at 1.78 Å", "atoms_with_most_spin": [{"atom": "Si69", "spin": 0.24, "from_the_added_atom_angstrom": 1.8, "bonds": "O at 1.62, N at 1.68, N at 1.71, H at 1.78 Å"}, {"atom": "Si81", "spin": 0.21, "from_the_added_atom_angstrom": 3.0, "bonds": "N at 1.70, N at 1.74, N at 1.81, O at 1.81 Å"}, {"atom": "H110", "spin": 0.14}, {"atom": "N7", "spin": 0.11, "from_the_added_atom_angstrom": 3.3, "bonds": "Si at 1.68, Si at 1.69, Si at 1.74 Å"}], "unpaired_electrons_tried_in_either_method": [1], "starts": {"HSE06": 2, "r²SCAN": 17}, "largest_force_ev_per_angstrom": 0.039, "relaxed_positions_of_atoms_that_moved_over_0.15_angstrom": {"O48": [2.64, 8.78, 11.14], "O63": [3.78, 0.18, 9.91], "Si68": [1.44, 7.65, 10.8], "Si78": [2.75, 0.17, 0.22], "H110": [0.86, 7.57, 1.26]}}, {"charge": "0", "unpaired_electrons": 0, "carriers": "on or beside the defect", "lowest_of_the_charges_tried_at_fermi_levels": "above 1.07 eV and below 3.84 eV", "formation_energy_in_hse06_ev": 4.1, "formation_energy_in_r2scan_ev": 4.25, "bonds_of_the_added_H": "Si at 1.48 Å", "shortest_new_or_shortened_unbridged_contacts_between_the_films_cations": ["Si68–Si69 at 2.48 Å"], "unpaired_electrons_tried_in_either_method": [0, 2], "starts": {"HSE06": 1, "r²SCAN": 28}, "largest_force_ev_per_angstrom": 0.023, "relaxed_positions_of_atoms_that_moved_over_0.15_angstrom": {"N7": [2.86, 6.78, 3.45], "N12": [3.61, 10.68, 1.57], "N37": [4.04, 9.26, 3.53], "O48": [2.72, 8.8, 11.02], "O59": [1.37, 5.31, 1.93], "O63": [3.8, 0.24, 9.88], "Si68": [1.49, 7.61, 11.09], "Si69": [1.4, 6.86, 2.48], "Si81": [3.57, 8.91, 1.84], "Si89": [3.49, 7.99, 4.5], "H110": [2.16, 8.71, 2.27]}}, {"charge": "−1", "unpaired_electrons": 1, "carriers": "on or beside the defect", "lowest_of_the_charges_tried_at_fermi_levels": "above 3.84 eV", "formation_energy_in_hse06_ev": 7.94, "formation_energy_in_r2scan_ev": 7.39, "correction_included_in_hse06_ev": 0.33, "bonds_of_the_added_H": "Si at 1.61, Si at 1.77 Å", "shortest_new_or_shortened_unbridged_contacts_between_the_films_cations": ["Si68–Si69 at 2.33 Å"], "atoms_with_most_spin": [{"atom": "Si69", "spin": 0.2, "from_the_added_atom_angstrom": 1.8, "bonds": "O at 1.69, H at 1.77, N at 1.79, N at 1.83, Si at 2.33 Å"}, {"atom": "Si81", "spin": 0.15, "from_the_added_atom_angstrom": 1.6, "bonds": "H at 1.61, N at 1.74, N at 1.81, N at 1.86, O at 1.95 Å"}, {"atom": "Si68", "spin": 0.13, "from_the_added_atom_angstrom": 2.5, "bonds": "O at 1.72, N at 1.76, N at 1.78, Si at 2.33 Å"}, {"atom": "H110", "spin": 0.12}], "other_minima": [{"uncorrected_energy_over_this_in_hse06_ev": -0.26, "unpaired_electrons": 1, "carriers": "some trapped elsewhere in the film"}], "unpaired_electrons_tried_in_either_method": [1], "starts": {"HSE06": 2, "r²SCAN": 23}, "largest_force_ev_per_angstrom": 0.036, "relaxed_positions_of_atoms_that_moved_over_0.15_angstrom": {"N7": [2.86, 6.77, 3.48], "N37": [3.97, 9.2, 3.5], "O48": [2.7, 8.84, 10.97], "O63": [3.8, 0.29, 9.88], "Si68": [1.53, 7.6, 11.11], "Si69": [1.45, 7.02, 2.41], "H110": [1.95, 8.72, 2.4]}}], "notes_on_the_results": {"warnings": ["In Si₃N₄, in both HSE06 and r²SCAN, a longer search lowered a few sites of defects in place of N by 2 eV or more, as the network rebonded about them, so these formation energies are the least settled."]}}